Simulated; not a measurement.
{"formula": "CsAcCdTe3", "space_group": "Cmcm", "property": "orbital make-up of the electronic states", "method": {"name": "r²SCAN+rVV10, with Löwdin's projections of the states", "program": "our DFT code", "known_error": "In our tests on 61 crystals, our DFT code and VASP agreed within 0.05 eV on a centre and 1 point on a share nine times in ten, but another choice of orbitals often changes a share by 10 to 60% of itself, and typically moves a centre by 0.1 eV, or by 0.3 for an early metal's d and 0.7 for a metal's p."}, "notes": ["Our DFT code projects the states on free atoms' orbitals, made orthogonal by Löwdin's method, and our own script averages over energy, so counts and shares are approximate.", "A shell's centre is the mean energy of the middle 80% of its filled states, over all its element's atoms, and its marks are the means around their 10% and 90% points. Its count includes its share of the bonds, so a formally empty shell has one too.", "In our tests against measurement (in arXiv:1505.05245 and arXiv:2007.11150), r²SCAN put the d states of Zn and Cd 1.6 to 3.2 eV too high.", "Energies are from the valence-band top, and states are counted down to −12 eV, or −17 for Cs 5p, Cd 4d, Ac 6d, Te 5s and Te 5p. A shell may have gaps between its marks, so its centre is a mean and needn't be a level. Weight in a distant band can pull a mark far out, and the centre too.", "The shares of the highest filled and the lowest empty state are means over any states that are degenerate with them. Those within 0.3 eV can differ, since a flatter band nearby can outweigh that state.", "The empty d shell of Cs isn't projected on, so the other atoms' shares take in part of that weight.", "The d shell of Ac is wide enough to take in part of the neighbours' states, so its weight in the filled states can be too high.", "The f shell of Ac is empty in the free atom, so its count is mixed in from other states, and its weight in the filled states depends much on the projection.", "These states are calculated without spin–orbit coupling, which would split Cs 5p and Te 5p.", "The remaining notes are on the crystal's structure and ground state.", "The gap in r²SCAN+rVV10 is typically 20 to 30% too narrow, by our tests.", "With spin–orbit coupling a gap in r²SCAN+rVV10 is usually too narrow, so it needn't be nearer the real one than the gap without."], "caution": "Some of these results are doubtful; see the notes after them.", "values": {"filled_shells": {"Cs 5p": {"electrons_per_atom": 6.0, "centre_eV": -8.09, "lower_mark_eV": -8.3, "upper_mark_eV": -7.9}, "Cd 4d": {"electrons_per_atom": 10.0, "centre_eV": -8.2, "lower_mark_eV": -8.7, "upper_mark_eV": -7.9}, "Ac 6d": {"electrons_per_atom": 1.9, "centre_eV": null, "lower_mark_eV": null, "upper_mark_eV": -0.9}, "Ac 5f": {"electrons_per_atom": 0.5, "centre_eV": -2.06, "lower_mark_eV": -9.5, "upper_mark_eV": -0.3}, "Te 5s": {"electrons_per_atom": 1.8, "centre_eV": -9.93, "lower_mark_eV": -10.6, "upper_mark_eV": -7.7}, "Te 5p": {"electrons_per_atom": 4.8, "centre_eV": -1.31, "lower_mark_eV": -3.0, "upper_mark_eV": -0.4}}, "shares_within_0.3_eV_of_the_valence_band_top_percent": {"Te 5p": 90, "Ac 5f": 5, "Ac 6d": 1, "Cd 4d": 1, "the rest": 3}, "shares_within_0.3_eV_of_the_conduction_band_bottom_percent": {"Ac 6d": 36, "Te 5p": 17, "Te 5s": 4, "Ac 5f": 1, "the rest": 42}, "shares_of_the_highest_filled_state_percent": {"Te 5p": 90, "Ac 5f": 8, "Cd 4d": 1, "the rest": 2}, "shares_of_the_lowest_empty_state_percent": {"Ac 6d": 17, "Te 5p": 16, "Te 5s": 12, "the rest": 55}}, "structure": {"cell": {"a": 4.759, "b": 16.541, "c": 12.561}, "sites": [["Cs", "4c", 0, 0.2548, 0.25], ["Cd", "4c", 0, 0.5413, 0.25], ["Ac", "4a", 0, 0, 0], ["Te", "4c", 0, 0.9361, 0.25], ["Te", "8f", 0, 0.3671, 0.5612]], "relaxed_in": "r²SCAN+rVV10", "starting_structure": "a guess, made by putting other elements into another crystal's structure, and relaxing or resizing it with learned potentials"}, "ground_state": {"method": "r²SCAN+rVV10", "program": "our DFT code", "energy_above_hull_meV_per_atom": 0, "magnetic_order": "none"}, "notes_on_the_results": {"notes": ["Part of Ac 6d lies far down, among the s bands, which pull its lower mark down to −9.9 eV, and can pull its centre too, which comes out at −2.66 eV, so neither is given as a value.", "The highest energy at which Cs 5p holds most of the states is −7.98 eV, with no empty range between that and the next filled states.", "The rest of the states lies in shells that aren't named, such as most elements' outer s, or in no orbital, as between the atoms. At the conduction-band bottom it is so large that the named shells are a poor description. Most metals' empty p shells aren't projected on, so their neighbours' counts and shares take in part of that weight."]}, "run_times": {"this_property": ["Our DFT code, r²SCAN+rVV10 single point with density of states (12 atoms, 108 k-points, 720-point k-mesh for the density of states): 56 s on 16 vCPUs (AMD EPYC)."]}}